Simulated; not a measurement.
{"formula": "Lu2Au", "space_group": "Pnma", "property": "Mössbauer parameters", "of": {"nucleus": "197Au"}, "method": {"name": "r²SCAN", "program": "dft", "known_error": "Those of linear gold(I) were 11 to 38% too small, and those of square-planar gold(III) up to 1.9 mm/s off, most of all where the measured one is near zero."}, "notes": ["Spin–orbit coupling is left out, which can move the gradients at and beside Lu and Au. In our tests it moved some heavy elements' by next to nothing, and Bi's in Bi₂Se₃ by over half.", "Where the asymmetry is near 1, the signs and Vzz's axis say little.", "The line was fitted to shifts from −1.47 to +2.45 mm/s, so one outside that range may be further off."], "values": {"sites": {"Au": {"isomer_shift_mm_per_s": null, "quadrupole_splitting_mm_per_s": 2.47, "Vzz_1e21_V_per_m2": 20.8, "asymmetry": 0.88, "Vzz_axis": "towards a neighbouring Lu"}}}, "structure": {"cell": {"a": 6.925, "b": 4.835, "c": 8.674}, "sites": [["Lu", "4c", 0.0153, 0.25, 0.1779], ["Lu", "4c", 0.1483, 0.25, 0.5784], ["Au", "4c", 0.2429, 0.25, 0.9007]], "relaxed_in": "r²SCAN", "starting_structure": "a calculated one from the Materials Project"}, "ground_state": {"method": "r²SCAN", "program": "dft", "energy_above_hull_meV_per_atom": 0, "magnetic_order": "none"}, "notes_on_the_results": {"notes": ["The parameters are for atoms at rest. Velocities are for the γ ray of 77.3 keV. The splitting has the sign of eQVzz, for the ground level's tabulated quadrupole moment Q of +547 mb (Stone, IAEA, INDC(NDS)-0833, 2021).", "At Au the isomer shift comes out as +6.49 mm/s.", "By Löwdin's projections in the DFT code, Au's d orbitals hold 9.46 electrons, and dxy + dx²−y² − (dxz + dyz)/2 − dz² is −0.01, with z along the axis of Vzz. These counts move charge from anions to cations, so they compare only between sites with like neighbours, and to about 0.03 electron. A positive imbalance makes Vzz more positive, but uneven p orbitals, which aren't counted, often outweigh it.", "The isomer shift is against a source in Pt, from the density at the nucleus by a straight line that is fitted to the measured shifts of 12 sites. It misses those by nearly a fifth of their range, so the shift isn't given as a value."]}, "run_times": {"this_property": ["r²SCAN single point with electric field gradients (12 atoms, 660 k-points): 51 s on 4 vCPUs (AMD EPYC).", "r²SCAN single point with electric field gradients on a coarser k-mesh as a check (12 atoms, 280 k-points): 98 s on 4 vCPUs (Intel Xeon).", "r²SCAN single point (12 atoms, 280 k-points): 86 s on 4 vCPUs (AMD EPYC).", "Together these used 16 vCPU-minutes."]}}